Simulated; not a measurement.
{"reaction": "[CrO₂(O₂)(H₂O)] + H₂O₂ ⇌ [CrO(O₂)₂(H₂O)] + H₂O", "what": "Exchange of hydroxide, oxide or water for H₂O₂, to give Cr(VI) with 2 × peroxide, at a net charge of 0", "ligand": {"name": "peroxide", "as_a_neutral_molecule": "H₂O₂", "SMILES_without_its_movable_protons,_and_with_its_donors_numbered": "[O-:1][O-:2]"}, "about": "An equilibrium in water at 25 °C and infinite dilution, of the sort that decides what wet etches, cleans and polishes dissolve and keep in solution. A complex here has one central atom, and is given in its lowest form found, with whatever number of bound waters that has. Ions and ligands are crossed to fill series, so many of these species would really precipitate, polymerise or react further, or form too slowly to be seen, and none of that is considered.", "series": ["Exchange of hydroxide, oxide or water for H₂O₂, to give M(VI) with 2 × peroxide, at a net charge of 0", "Exchange of hydroxide, oxide or water for L, with a charge of 0, to give Cr(VI) with 2 × L, at a net charge of 0", "Exchange of hydroxide, oxide or water for H₂O₂, to give Cr(VI) with n × peroxide, at a net charge of 0", "Exchange of hydroxide, oxide or water for H₂O₂, to give Cr(VI) with 2 × peroxide, at a net charge of q"], "method": {"solvent": "There are two models of the water, both inside a continuum. The fuller one gives each solute 12 explicit outer waters, beyond any that are bound to its centre. The other has no outer waters. The continuum has no hydrogen bonds, and hydrates small or highly charged ions too weakly, so without outer waters a reaction that neutralises charge is often too favourable by many powers of ten.", "structures": "The learned potential OrbMol-v2, with a cheap continuum and corrections from DFT, searched the number of bound waters, the donors, the protons' places, the shape and the conformation. The lowest forms were then relaxed in B3LYP-D4 by PySCF, in C-PCM water with SMD's radii, with def2-SVP on H to F, def2-TZVP on heavier atoms (less the main groups' f functions), and diffuse functions on N, chalcogens and halogens. They were ranked by their free energy in ωB97M-V, the main method, less 8 kJ/mol for each bound water, which is our estimate of its gain from outer waters. The lowest was given outer waters, as were any close second and any likely form with one or two more bound waters, which may last only among outer ones. The lowest of those was then taken, by that method and the potential's vibrations, or by DFT's own where those were in doubt. It's used in every method. The model with no outer waters uses the form from which that cluster was begun, which needn't be its own lowest. Except under its clusters, a species is described below as it is with no outer waters.", "outer_waters": "The learned potential searched about 250 arrangements of the outer waters on that form, and B3LYP-D4 relaxed the whole of the likeliest cluster in which the solute keeps its protons and ligands. Its vibrations are from one-sided differences of DFT's forces, less the potential's estimate of their anharmonic error. A solute X has the chemical potential of X(H₂O)₁₂, less that of (H₂O)₁₂ at a twelfth of the liquid's concentration. One minimum so stands for the liquid's many arrangements. Bound waters may come off as it relaxes, which leaves more than 12 outer ones, and those further ones are subtracted at water's own chemical potential. The solute's conformation isn't searched again among the waters, so it may keep an inner hydrogen bond that they would really open. A free ligand, or an ion with only water's ligands, usually has the mean of two or three independent searches. Any CCSD(T) value with outer waters is ωB97M-V's, plus what CCSD(T) changes in the reaction without them, in which each proton is for this counted as H₃O⁺ less H₂O. There is none if a species has another form among the waters.", "free_energies": "All methods share the terms for nuclear motion: a rigid rotor with B3LYP-D4's unscaled harmonic vibrations, from differences of its forces, with Grimme's free-rotor entropy for modes under about 100 cm⁻¹. Small imaginary wavenumbers, which waters' nearly free turns often give, count as real. The terms include the spin's multiplicity and the symmetry number, which for a complex and its clusters is that of its donors on the nearest ideal polyhedron, halved if it's chiral and its ligand isn't. A linear complex has the whole molecule's, if that is larger. Other forms, conformers and orbital degeneracy aren't counted. Solutes are at 1 mol/L, and water is the pure liquid.", "stand_ins": "So it searched again, with a closed-shell element standing in for the centre, for the outer waters of [CrO₂(O₂)(H₂O)], and for the outer waters of [CrO(O₂)₂(H₂O)]. DFT relaxed both results with the real element, and the second was taken if it was clearly lower or a new form.", "energies": "Final energies are single points by PySCF, in the def2-TZVPD basis with density fitting, in SMD's continuum of water at 25 °C, with SMD18's radii for Br and I and at least 2 Å for each metal. Elements past Kr have def2's scalar-relativistic core potentials, and there is no other relativity, no spin–orbit coupling and no counterpoise correction. The second continuum is C-PCM, with 1.2 times the van der Waals radii (1.32 Å for H, and at least 2.4 Å for metals) and no surface tensions. The values in a vacuum are on the same structures. There most ions with two or more negative charges don't bind their last electrons, which only the basis holds in. CCSD(T) is a composite estimate of its basis limit in a vacuum, with ωB97M-V's solvation energy added: Hartree–Fock in quadruple zeta, MP2's correlation extrapolated from triple and quadruple zeta (both by PySCF), and Psi4's DLPNO-CCSD(T) less its local MP2 in triple zeta, with its normal cut-offs, but for a tight one on pairs and looser ones on triples. The bases are jun-cc-pV(n+d)Z for H, B to F and Al to Cl, cc-pwCVnZ for the d block, and aug-cc-pwCVnZ less its highest diffuse shell for the heavier p block, with core potentials from Cu on. The d block's outer cores and the heavier p block's d shells are correlated, and other cores are frozen. On 14 small reactions of ours, the local approximation was 0.014 eV (0.6% of their mean size) from canonical CCSD(T) on average, and at most 0.04 eV (3%), and bound every complex a little too weakly. The local approximation can err more for a metal's oxo ions than for other species. On seven such reactions it was within 0.04 eV of canonical CCSD(T) for four, and off by 1.0, 2.2 and 2.3 powers of ten for the rest, the last being for HMnO₄'s pKa with no outer waters, which it puts at −2.0 against the canonical −4.3 (about 50% off).", "water": "With outer waters, a water molecule's chemical potential is the step from (H₂O)₁₂ to (H₂O)₁₃, by the means of about 16 searches of each. Without them, it's that of one molecule in the continuum, at 55.34 mol/L.", "properties": "Charges, spins and Wiberg's bond orders are of ωB97M-V's orbitals in SMD, in intrinsic atomic orbitals that are built on the free atoms' Hartree–Fock orbitals. The frontier levels are that calculation's too, where the lowest empty one is often a diffuse state, and the dipole is about the centre of mass.", "tests": "Of 464 species that were searched again with twice the starts, 13 came out over 14 kJ/mol lower with outer waters, which is 2.5 powers of ten in a constant, and 13 as much higher. The largest fall was 25 kJ/mol. Of 925 searches of outer waters on ions that had several, 1 ended over 25 kJ/mol above their middle one, or the lower of two. Such a stray is left out, but wouldn't be noticed in a complex with a ligand, which nearly always has only one. In 189 reactions with no outer waters, ωB97M-V/def2-QZVPPD was 2.9 kJ/mol from the main method on average (4.2% of their free energies' mean size). In 189 reactions with no outer waters, ωB97M-V by Psi4 was 0.9 kJ/mol from the main method on average (1.3% of their free energies' mean size).", "runs": "The runs below include those on rival forms, whose warnings needn't apply to the forms that are used."}, "doubts": ["Some of these results are doubtful; see the notes after them."], "results": [{"model": "with 12 outer waters", "equation": "[CrO₂(O₂)(H₂O)] + H₂O₂ ⇌ [CrO(O₂)₂(H₂O)] + H₂O", "known_error": "We found too few measured constants of this sort to check it. As a rough guide, this is the check of our binding constants. Against 553 binding constants that were measured, or follow from measured constants, ωB97M-V's values with 12 outer waters were 2.5 powers of ten off on average (50% of their mean size), with a mean error of +1.8.", "scatter": "Independent searches of one solute's outer waters scatter by about 6 kJ/mol, which here is a standard deviation of about 1.5 in the value.", "log₁₀ K of exchange": {"ωB97M-V": 3.8, "PBE0-D3(BJ)": 2.3, "r²SCAN-D4": 3.3, "CCSD(T)": 3.2}, "agreement": "The 4 methods agree in sign, and span 1.5, or 39% of ωB97M-V's value. They share the structures and the model of the water, whose errors aren't in that spread."}, {"model": "with no outer waters", "equation": "[CrO₂(O₂)(H₂O)] + H₂O₂ ⇌ [CrO(O₂)₂(H₂O)] + H₂O", "known_error": "We found too few measured constants of this sort to check it. As a rough guide, this is the check of our binding constants. Against 553 binding constants that were measured, or follow from measured constants, ωB97M-V's values with no outer waters were 9.3 powers of ten off on average (185% of their mean size), with a mean error of +9.3.", "log₁₀ K of exchange": {"ωB97M-V": 5.4, "PBE0-D3(BJ)": 5.7, "r²SCAN-D4": 7.6, "LC-ωPBE-D3(BJ)": 5.8, "CCSD(T)": 4.9}, "agreement": "The 5 methods agree in sign, and span 2.7, or 50% of ωB97M-V's value. They share the structures and the model of the water, whose errors aren't in that spread.", "in_another_continuum": {"ωB97M-V in C-PCM": 6.0}}], "free_energy's_parts_kJ_per_mol": {"ωB97M-V energy in a vacuum": -56.6, "ωB97M-V SMD solvation": 12.7, "B3LYP-D4 nuclear motion, with spin and symmetry": 12.9, "total with no outer waters": -31.1, "ωB97M-V change to the model with outer waters": 9.6, "total with 12 outer waters": -21.4}, "species": [{"species": "[CrO₂(O₂)(H₂O)]", "spin": "singlet", "coordination_number": 5, "shape": "irregular, and nearest to trigonal bipyramidal", "bonds_to_the_centre": [{"donor": "O of O₂", "B3LYP-D4_lengths_Å": [1.793, 1.843], "ωB97M-V_bond_orders": [0.74, 0.65]}, {"donor": "O", "B3LYP-D4_lengths_Å": [1.571, 1.573], "ωB97M-V_bond_orders": [1.79, 1.78]}, {"donor": "H₂O", "B3LYP-D4_lengths_Å": [1.987], "ωB97M-V_bond_orders": [0.34]}], "ωB97M-V_charges_e": {"Cr": 1.43, "O₂": -0.72, "H₂O": 0.25, "O, on average": -0.48}, "most_positive_proton": {"on": "O", "ωB97M-V_charge_e": 0.46, "B3LYP-D4_bond_length_Å": 0.976}, "ωB97M-V_levels_eV": {"highest filled": -10.055, "lowest empty": -1.211}, "ωB97M-V_dipole_D": 7.68, "ωB97M-V_SMD_solvation_energy_kJ_per_mol": -91.6, "CCSD_T1_diagnostic": 0.032, "B3LYP-D4_zero_point_energy_kJ_per_mol": 101.4, "symmetry_number": 1, "searched": {"relaxations by the learned potential": 132, "constitutions ranked by DFT": 12, "forms that DFT began to relax": 6}, "other_forms": [{"form": "[CrO₂(O₂)(H₂O)₂]", "spin": "singlet", "shape": "trigonal prismatic", "donors": {"O of O₂": 2, "H₂O": 2, "O": 2}, "free_energy_above_it_with_no_outer_waters_kJ_per_mol": {"ωB97M-V": 35.5, "PBE0-D3(BJ)": 32.3, "r²SCAN-D4": 16.6, "LC-ωPBE-D3(BJ)": 42.4}}], "its_clusters_with_outer_waters": [{"hydrogen_bonds_given_to_the_outer_waters": 2, "hydrogen_bonds_taken_from_them": 4, "ωB97M-V_charge_on_them_e": 0.18, "B3LYP-D4_bonds_to_the_centre_Å": {"O of O₂": [1.801, 1.864], "O": [1.571, 1.576], "H₂O": [1.912]}, "ωB97M-V_chemical_potential_less_that_with_no_outer_waters_kJ_per_mol": -7.1}]}, {"species": "H₂O₂", "spin": "singlet", "the_ligands'_movable_protons_are_on": {"O": 2}, "most_positive_proton": {"on": "O", "ωB97M-V_charge_e": 0.427, "B3LYP-D4_bond_length_Å": 0.975}, "ωB97M-V_most_negative_donor's_charge_e": -0.43, "ωB97M-V_levels_eV": {"highest filled": -11.226, "lowest empty": 1.436}, "ωB97M-V_dipole_D": 2.77, "ωB97M-V_SMD_solvation_energy_kJ_per_mol": -37.8, "CCSD_T1_diagnostic": 0.012, "B3LYP-D4_zero_point_energy_kJ_per_mol": 68.7, "symmetry_number": 2, "searched": {"relaxations by the learned potential": 88, "constitutions ranked by DFT": 1, "forms that DFT began to relax": 1}, "its_clusters_with_outer_waters": [{"hydrogen_bonds_given_to_the_outer_waters": 2, "hydrogen_bonds_taken_from_them": 3, "ωB97M-V_charge_on_them_e": 0.06, "ωB97M-V_chemical_potential_less_that_with_no_outer_waters_kJ_per_mol": 17.4}, {"hydrogen_bonds_given_to_the_outer_waters": 2, "hydrogen_bonds_taken_from_them": 3, "ωB97M-V_charge_on_them_e": 0.05, "ωB97M-V_chemical_potential_less_that_with_no_outer_waters_kJ_per_mol": 14.0}, {"hydrogen_bonds_given_to_the_outer_waters": 2, "hydrogen_bonds_taken_from_them": 3, "ωB97M-V_charge_on_them_e": 0.04, "ωB97M-V_chemical_potential_less_that_with_no_outer_waters_kJ_per_mol": 11.1}]}, {"species": "[CrO(O₂)₂(H₂O)]", "spin": "singlet", "coordination_number": 6, "shape": "irregular, and nearest to pentagonal pyramidal", "bonds_to_the_centre": [{"donor": "O of O₂", "B3LYP-D4_lengths_Å": [1.801, 1.801, 1.833, 1.833], "ωB97M-V_bond_orders": [0.77, 0.77, 0.71, 0.71]}, {"donor": "O", "B3LYP-D4_lengths_Å": [1.537], "ωB97M-V_bond_orders": [2.05]}, {"donor": "H₂O", "B3LYP-D4_lengths_Å": [2.025], "ωB97M-V_bond_orders": [0.3]}], "ωB97M-V_charges_e": {"Cr": 1.39, "O₂, on average": -0.65, "H₂O": 0.23, "O": -0.33}, "most_positive_proton": {"on": "O", "ωB97M-V_charge_e": 0.455, "B3LYP-D4_bond_length_Å": 0.975}, "ωB97M-V_levels_eV": {"highest filled": -9.949, "lowest empty": -1.231}, "ωB97M-V_dipole_D": 8.19, "ωB97M-V_SMD_solvation_energy_kJ_per_mol": -85.9, "CCSD_T1_diagnostic": 0.0323, "B3LYP-D4_zero_point_energy_kJ_per_mol": 110.2, "symmetry_number": 1, "searched": {"relaxations by the learned potential": 176, "constitutions ranked by DFT": 20, "forms that DFT began to relax": 9}, "B3LYP-D4_harmonic_wavenumbers_cm⁻¹": "162 174 221 239 260 291 343 346 408 498 555 584 650 686 806 1002 1026 1093 1608 3695 3768", "B3LYP-D4_atoms_Å": "Cr 0.000 0.000 0.000; O 0.806 0.716 1.443; O -0.553 1.026 1.415; O -1.342 0.766 -0.987; O -0.241 0.371 -1.746; O 1.913 -0.303 -0.594; O -0.391 -1.459 0.287; H 2.493 -0.691 0.087; H 2.008 -0.862 -1.387", "its_clusters_with_outer_waters": [{"hydrogen_bonds_given_to_the_outer_waters": 2, "hydrogen_bonds_taken_from_them": 1, "ωB97M-V_charge_on_them_e": 0.21, "B3LYP-D4_bonds_to_the_centre_Å": {"O of O₂": [1.802, 1.802, 1.835, 1.838], "O": [1.54], "H₂O": [1.984]}, "ωB97M-V_chemical_potential_less_that_with_no_outer_waters_kJ_per_mol": 7.6}], "the_first_cluster's_B3LYP-D4_atoms_Å": "Cr 0.000 0.000 0.000; O -0.221 -0.157 1.782; O -1.434 -0.298 1.106; O -1.167 0.778 -1.188; O 0.131 1.289 -1.252; O 1.794 0.674 0.513; O 0.426 -1.354 -0.597; H 2.171 0.244 1.356; H 2.468 0.518 -0.237; O 2.701 -0.467 2.644; H 3.621 -0.238 2.844; H 2.707 -1.430 2.366; O -1.063 1.934 4.104; H -1.014 2.611 4.794; H -0.325 1.308 4.306; O 3.433 0.149 -1.401; H 3.005 0.325 -2.291; H 4.271 0.637 -1.396; O 3.483 -2.573 -0.858; H 4.376 -2.912 -1.019; H 3.529 -1.612 -1.072; O 0.914 0.108 4.690; H 1.576 -0.093 3.987; H 1.436 0.326 5.476; O 1.527 3.426 0.790; H 1.712 2.462 0.740; H 2.093 3.764 1.501; O -1.144 3.124 1.607; H -1.078 2.679 2.485; H -0.214 3.263 1.325; O 2.075 4.508 -1.679; H 1.904 4.122 -0.784; H 3.039 4.582 -1.739; O 2.184 0.538 -3.710; H 1.797 1.451 -3.760; H 2.762 0.463 -4.484; O 1.077 3.019 -3.749; H 1.276 3.526 -4.551; H 1.443 3.560 -3.004; O 2.587 -2.944 1.692; H 3.156 -3.600 2.121; H 2.942 -2.849 0.771; O -2.364 5.560 1.877; H -1.900 4.687 1.800; H -1.795 6.089 2.455"}], "notes_on_the_results": {"doubts": ["[CrO₂(O₂)(H₂O)]: CCSD's T1 diagnostic is large, at 0.032, so CCSD(T) is less sure than usual.", "[CrO(O₂)₂(H₂O)]: CCSD's T1 diagnostic is large, at 0.032, so CCSD(T) is less sure than usual."]}, "run_times": ["a search by a learned potential (OrbMol-v2, with a cheap continuum), with single points and forces by B3LYP-D4 in C-PCM water in PySCF, 2 runs (14 to 15 atoms): 232 to 299 s each on 8 vCPUs (AMD EPYC).", "relaxation of the likeliest forms by B3LYP-D4 in C-PCM water, in PySCF, 2 runs (11 to 12 atoms): 176 to 273 s each on 8 vCPUs (AMD EPYC, Intel Xeon).", "a search by a learned potential (OrbMol-v2, with a cheap continuum), with single points by B3LYP-D4 in C-PCM water in PySCF, 2 runs (3 to 4 atoms): 18 to 24 s each on 8 vCPUs (AMD EPYC, Intel Xeon).", "relaxation of the likeliest forms by B3LYP-D4 in C-PCM water, in PySCF, 2 runs (3 to 4 atoms): 17 to 22 s each on 4 vCPUs (AMD EPYC).", "vibrations by B3LYP-D4 in C-PCM water, in PySCF, 5 runs (3 to 11 atoms): 5 to 229 s each on 4 vCPUs (AMD EPYC).", "def2-TZVPD single points in PySCF, in four functionals in SMD water, and in ωB97M-V also in C-PCM and a vacuum, 9 runs (3 to 11 atoms): 11 to 336 s each on 4 vCPUs (AMD EPYC, Intel Xeon).", "a search of outer waters by a learned potential (OrbMol-v2, with a cheap continuum), 5 runs (40 to 45 atoms): 629 to 834 s each on 32 vCPUs (AMD EPYC).", "relaxation with outer waters by B3LYP-D4 in C-PCM water, in PySCF, 7 runs (40 to 45 atoms): 251 to 1,068 s each on 16 vCPUs (AMD EPYC, Intel Xeon).", "a search of outer waters by a learned potential (OrbMol-v2, with a cheap continuum), with a closed-shell stand-in for the centre, 2 runs (44 to 45 atoms): 983 to 1,134 s each on 32 vCPUs (AMD EPYC).", "vibrations with outer waters by B3LYP-D4 in C-PCM water, in PySCF, 6 runs (40 to 45 atoms): 796 to 1,994 s each on 32 vCPUs (AMD EPYC).", "def2-TZVPD single points in PySCF, in three functionals in SMD water, 2 runs (44 to 45 atoms): 1,198 to 2,157 s each on 16 vCPUs (AMD EPYC, Intel Xeon).", "def2-TZVPD single points in PySCF, in three functionals in SMD water, 3 runs (40 atoms): 822 to 1,223 s each on 8 vCPUs (AMD EPYC)."]}